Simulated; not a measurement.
{"formula": "Ti4TaB6", "space_group": "Cmmm", "property": "optical response and colour of a metal", "method": {"name": "r²SCAN", "program": "dft", "known_error": "In our tests on 21 metals, its reflectance near 633 nm missed the measured one by 4 percentage points in the median, but by 19 to 28 in copper, TiN and AuAl₂, and in an earlier test by 38 in VN."}, "notes": ["The spectrum is that of independent particles, without local fields or spin–orbit coupling. The free electrons' damping isn't calculated, but taken as 0.1 eV. The transitions between bands are smeared by 0.1 eV, and their lifetimes, which would smooth peaks and dips, are left out.", "A reflectance is a flat surface's at normal incidence, and the colour is that of its mirror reflection in daylight. They and ε are means over polarisations. The film is free-standing and has that mean ε, and the sunlight is AM1.5G. The sphere is far smaller than the wavelength, and a value for a range is a mean over photon energy.", "The lowest plasmon is taken as the first energy at which ε₁ rises through zero with an ε₂ under 2, or under 5 if that zero is sharp. The strongest peak of energy loss can lie far higher. Over 8 eV ε₁ often grazes zero, so the plasmon can be many eV wide, and another zero could have counted. Its energy hasn't been tested against measurement."], "values": {"unscreened_plasma_energy_of_free_electrons_eV": 3.84, "least_unscreened_plasma_energy_over_polarisations_eV": 2.73, "polarisation_of_plasmon_and_onset": "along a", "lowest_plasmon_eV": 21.83, "interband_onset_eV": null, "reflectance_percent": {"450 nm": 46, "550 nm": 50, "633 nm": 51, "650 nm": 52}, "permittivity_at_633_nm": {"ε1": 4.4, "ε2": 20}, "interband_ε2": {"0.5 eV": 43, "0.75 eV": 30, "1 eV": 26, "1.25 eV": 23, "1.5 eV": 23, "2 eV": 20, "3 eV": 16, "5 eV": 8.9}, "colour_CIELAB": {"L*": 76, "a*": 0, "b*": 3, "C*": 3}, "sunlight_absorbed_by_an_opaque_piece_percent": 47, "daylight_through_a_10_nm_film_percent": 24, "width_of_hyperbolic_range_eV": 0.0, "absorption_of_a_small_sphere_in_water_um2_per_um3": {"400 to 700 nm": 13, "700 to 1350 nm": 5.3}, "mean_interband_ε2_from_800_to_2500_nm": 28}, "structure": {"cell": {"a": 3.05, "b": 22.283, "c": 3.278}, "sites": [["Ti", "4i", 0, 0.3848, 0], ["Ti", "4j", 0, 0.1949, 0.5], ["Ta", "2a", 0, 0, 0], ["B", "4i", 0, 0.2719, 0], ["B", "4j", 0, 0.0832, 0.5], ["B", "4j", 0, 0.4591, 0.5]], "relaxed_in": "r²SCAN", "starting_structure": "a calculated one from the Open Quantum Materials Database"}, "ground_state": {"method": "r²SCAN", "program": "dft", "energy_above_hull_meV_per_atom": 41, "magnetic_order": "none"}, "notes_on_the_results": {"notes": ["The free electrons' plasma energy is 3.84 eV (5.2 along a, 2.7 along b and 3.2 along c). The plasmon is given for light polarised along a, where the crystal conducts best. That polarisation's ε₁ first rises through zero at 1.16 eV, but with an ε₂ of 22 that is too damped to count as a plasmon. The lowest zero that is sharp, or has little loss, is the plasmon at 21.83 eV.", "For light polarised along a, the ε₂ of the transitions between bands is already over 1 at 0.3 eV, the lowest energy that is looked at, so no onset is given. A clear window, in which it stays under 1 just above the plasmon, is looked for only where the plasmon lies under 5 eV.", "At 633 nm, depending on the polarisation, it reflects 53% along a, 52% along b and 49% along c, a contrast of 4 points.", "The absorption of a small sphere of it in water has no strong, clear peak between 0.5 and 5 eV, but rises to 52 μm² per μm³ by 5 eV. The sphere's plasmon needs ε₁ near −3.5 and a small ε₂.", "From 3.92 eV to 5.18 eV, ε₁ is negative for one polarisation and positive for another, and that is the widest of several such stretches. But to count as hyperbolic it has to be larger in size than ε₂ in both, and no such range is 0.05 eV wide. Within that stretch it comes nearest at 4.87 eV, where ε is −1.2 + 8.0i along a, 1.5 + 9.9i along b and −0.74 + 9.7i along c."]}, "run_times": {"this_property": ["r²SCAN single point with independent-particle optics (11 atoms, 630 k-points, 315-point k-mesh for the optics, 104 bands, k·p interpolation between the k-points): 81 s on 4 vCPUs (AMD EPYC)."]}}